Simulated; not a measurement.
{"series": "Pb in Si", "what_changes": "the dopant's concentration, and with it the shape of its ordered array", "about": "These values are gathered from the members' own records, and the series may have further members that aren't given here. A pair of members is compared in the methods that have both. The methods disagree on it if two put it in opposite orders, each by more than any stated margin, and it's otherwise too close to tell if one is within that margin. Signs are counted likewise. A percentage is null where the mean size is within the margin. Agreement between methods doesn't show that they're right.", "quantities": [{"quantity": "free electrons for each dopant, with holes negative", "methods_and_checks": ["Plane-wave PAW calculations in VASP 6.6.1 (our patched build) of ordered supercells with the undoped lattice, on r²SCAN's structures (with rVV10 in a layered host), with no spin–orbit coupling. Our own script unfolds their bands onto the host's."], "members": [{"member": "0.781% of the Si sites (3.9×10²⁰ cm⁻³)", "HSE06": 0.0, "r²SCAN": 0.0, "TASK": 0.0, "LAK": 0.0}, {"member": "1.56% of the Si sites (7.7×10²⁰ cm⁻³)", "HSE06": 0.0, "r²SCAN": 0.0, "TASK": 0.0, "LAK": 0.0}, {"member": "3.12% of the Si sites (1.5×10²¹ cm⁻³)", "note": "In HSE06, r²SCAN, TASK and LAK other states lie between the host's edges, so the cell's own gap is narrower.", "HSE06": 0.0, "r²SCAN": 0.0, "TASK": 0.0, "LAK": 0.0}], "agreement": {"margin": 0.15, "all methods": {"on_each_member's_sign": {"agree": 0, "disagree": 0, "too_close_to_tell": 3}, "on_each_pair's_order": {"agree": 0, "disagree": 0, "too_close_to_tell": 3}}, "r²SCAN against HSE06": {"on_each_member's_sign": {"agree": 0, "disagree": 0, "too_close_to_tell": 3}, "on_each_pair's_order": {"agree": 0, "disagree": 0, "too_close_to_tell": 3}, "mean_difference": 0.0, "mean_absolute_difference_as_percent_of_the_mean_size": null, "mean_absolute_difference_in_changes_between_members_as_percent_of_their_mean_size": null}, "TASK against HSE06": {"on_each_member's_sign": {"agree": 0, "disagree": 0, "too_close_to_tell": 3}, "on_each_pair's_order": {"agree": 0, "disagree": 0, "too_close_to_tell": 3}, "mean_difference": 0.0, "mean_absolute_difference_as_percent_of_the_mean_size": null, "mean_absolute_difference_in_changes_between_members_as_percent_of_their_mean_size": null}, "LAK against HSE06": {"on_each_member's_sign": {"agree": 0, "disagree": 0, "too_close_to_tell": 3}, "on_each_pair's_order": {"agree": 0, "disagree": 0, "too_close_to_tell": 3}, "mean_difference": 0.0, "mean_absolute_difference_as_percent_of_the_mean_size": null, "mean_absolute_difference_in_changes_between_members_as_percent_of_their_mean_size": null}}}, {"quantity": "the gap between the cell's own filled and empty bands, at the undoped lattice, in eV", "methods_and_checks": ["Plane-wave PAW calculations in VASP 6.6.1 (our patched build) of ordered supercells with the undoped lattice, on r²SCAN's structures (with rVV10 in a layered host), with no spin–orbit coupling. Our own script unfolds their bands onto the host's. It's over the k-points that were run, and counts the dopant's own bands. It's negative where they overlap, and isn't given where the carriers are clearly free or a band is partly filled."], "members": [{"member": "0.781% of the Si sites (3.9×10²⁰ cm⁻³)", "HSE06": 1.097, "r²SCAN": 0.738, "TASK": 0.979, "LAK": 1.083}, {"member": "1.56% of the Si sites (7.7×10²⁰ cm⁻³)", "HSE06": 1.064, "r²SCAN": 0.707, "TASK": 0.942, "LAK": 1.048}, {"member": "3.12% of the Si sites (1.5×10²¹ cm⁻³)", "note": "In HSE06, r²SCAN, TASK and LAK other states lie between the host's edges, so the cell's own gap is narrower.", "HSE06": 0.916, "r²SCAN": 0.568, "TASK": 0.76, "LAK": 0.903}], "agreement": {"margin": 0.01, "all methods": {"on_each_member's_sign": {"agree": 3, "disagree": 0}, "on_each_pair's_order": {"agree": 3, "disagree": 0}}, "r²SCAN against HSE06": {"on_each_member's_sign": {"agree": 3, "disagree": 0}, "on_each_pair's_order": {"agree": 3, "disagree": 0}, "mean_difference": -0.355, "mean_absolute_difference_as_percent_of_the_mean_size": 34.6, "mean_absolute_difference_in_changes_between_members_as_percent_of_their_mean_size": 6.1}, "TASK against HSE06": {"on_each_member's_sign": {"agree": 3, "disagree": 0}, "on_each_pair's_order": {"agree": 3, "disagree": 0}, "mean_difference": -0.132, "mean_absolute_difference_as_percent_of_the_mean_size": 12.9, "mean_absolute_difference_in_changes_between_members_as_percent_of_their_mean_size": 21.0}, "LAK against HSE06": {"on_each_member's_sign": {"agree": 3, "disagree": 0}, "on_each_pair's_order": {"agree": 3, "disagree": 0}, "mean_difference": -0.0143, "mean_absolute_difference_as_percent_of_the_mean_size": 1.4, "mean_absolute_difference_in_changes_between_members_as_percent_of_their_mean_size": 1.7}}}, {"quantity": "the change in the gap between the host's band edges, at the undoped lattice, in eV", "methods_and_checks": ["Plane-wave PAW calculations in VASP 6.6.1 (our patched build) of ordered supercells with the undoped lattice, on r²SCAN's structures (with rVV10 in a layered host), with no spin–orbit coupling. Our own script unfolds their bands onto the host's. None of these functionals has the carriers' dynamical screening, which narrows a real doped crystal's gap, and only the hybrid has part of their exchange. The gap's narrowing by carriers missed our check: for Si in β-Ga₂O₃ and Zn in GaAs, HSE06 gave only about 12% of that inferred from measurements, and the meta-GGAs about 5%. For 11 isovalent dopants in tetrahedral hosts and In₂O₃, HSE06's change of gap, with the lattice free, always had the measured sign, and a median error of 0.02 eV, or 18% (15 to 34% in the meta-GGAs). It missed our check on the differences between one host's dopants. The array's shape matters. For 147 dopants in two shapes of cell, scaled to one concentration, r²SCAN's change of gap differed by a median of 0.012 eV (28% of it), and for one in ten by over 0.04 eV, or more than its own size. The edges are the host's own, at Γ and at 0.83 of the way from Γ to X, and each is the mean of any states that the dopant splits, at one k-point of the cell. Its own states, a split-off one or another valley may lie further into the gap."], "members": [{"member": "0.781% of the Si sites (3.9×10²⁰ cm⁻³)", "HSE06": -0.046, "r²SCAN": -0.041, "TASK": -0.045, "LAK": -0.052}, {"member": "1.56% of the Si sites (7.7×10²⁰ cm⁻³)", "HSE06": -0.078, "r²SCAN": -0.072, "TASK": -0.082, "LAK": -0.089}, {"member": "3.12% of the Si sites (1.5×10²¹ cm⁻³)", "note": "In HSE06, r²SCAN, TASK and LAK other states lie between the host's edges, so the cell's own gap is narrower.", "HSE06": -0.135, "r²SCAN": -0.121, "TASK": -0.139, "LAK": -0.15}], "agreement": {"margin": 0.01, "all methods": {"on_each_member's_sign": {"agree": 3, "disagree": 0}, "on_each_pair's_order": {"agree": 3, "disagree": 0}}, "r²SCAN against HSE06": {"on_each_member's_sign": {"agree": 3, "disagree": 0}, "on_each_pair's_order": {"agree": 3, "disagree": 0}, "mean_difference": 0.00833, "mean_absolute_difference_as_percent_of_the_mean_size": 9.7, "mean_absolute_difference_in_changes_between_members_as_percent_of_their_mean_size": 10.1}, "TASK against HSE06": {"on_each_member's_sign": {"agree": 3, "disagree": 0}, "on_each_pair's_order": {"agree": 3, "disagree": 0}, "mean_difference": -0.00233, "mean_absolute_difference_as_percent_of_the_mean_size": 3.5, "mean_absolute_difference_in_changes_between_members_as_percent_of_their_mean_size": 5.6}, "LAK against HSE06": {"on_each_member's_sign": {"agree": 3, "disagree": 0}, "on_each_pair's_order": {"agree": 3, "disagree": 0}, "mean_difference": -0.0107, "mean_absolute_difference_as_percent_of_the_mean_size": 12.4, "mean_absolute_difference_in_changes_between_members_as_percent_of_their_mean_size": 10.1}}}, {"quantity": "the change in the gap once the lattice is free, in eV", "methods_and_checks": ["Plane-wave PAW calculations in VASP 6.6.1 (our patched build) of ordered supercells with the undoped lattice, on r²SCAN's structures (with rVV10 in a layered host), with no spin–orbit coupling. Our own script unfolds their bands onto the host's. None of these functionals has the carriers' dynamical screening, which narrows a real doped crystal's gap, and only the hybrid has part of their exchange. The gap's narrowing by carriers missed our check: for Si in β-Ga₂O₃ and Zn in GaAs, HSE06 gave only about 12% of that inferred from measurements, and the meta-GGAs about 5%. For 11 isovalent dopants in tetrahedral hosts and In₂O₃, HSE06's change of gap, with the lattice free, always had the measured sign, and a median error of 0.02 eV, or 18% (15 to 34% in the meta-GGAs). It missed our check on the differences between one host's dopants. The array's shape matters. For 147 dopants in two shapes of cell, scaled to one concentration, r²SCAN's change of gap differed by a median of 0.012 eV (28% of it), and for one in ten by over 0.04 eV, or more than its own size. The edges are the host's own, at Γ and at 0.83 of the way from Γ to X, and each is the mean of any states that the dopant splits, at one k-point of the cell. Its own states, a split-off one or another valley may lie further into the gap. To that is added the undoped host's change of gap, in r²SCAN, under the strain that would free the doped cell."], "members": [{"member": "0.781% of the Si sites (3.9×10²⁰ cm⁻³)", "HSE06": -0.036, "r²SCAN": -0.032, "TASK": -0.035, "LAK": -0.042}, {"member": "1.56% of the Si sites (7.7×10²⁰ cm⁻³)", "HSE06": -0.059, "r²SCAN": -0.052, "TASK": -0.063, "LAK": -0.07}, {"member": "3.12% of the Si sites (1.5×10²¹ cm⁻³)", "note": "In HSE06, r²SCAN, TASK and LAK other states lie between the host's edges, so the cell's own gap is narrower.", "HSE06": -0.096, "r²SCAN": -0.082, "TASK": -0.101, "LAK": -0.111}], "agreement": {"margin": 0.01, "all methods": {"on_each_member's_sign": {"agree": 3, "disagree": 0}, "on_each_pair's_order": {"agree": 3, "disagree": 0}}, "r²SCAN against HSE06": {"on_each_member's_sign": {"agree": 3, "disagree": 0}, "on_each_pair's_order": {"agree": 3, "disagree": 0}, "mean_difference": 0.00833, "mean_absolute_difference_as_percent_of_the_mean_size": 13.1, "mean_absolute_difference_in_changes_between_members_as_percent_of_their_mean_size": 16.7}, "TASK against HSE06": {"on_each_member's_sign": {"agree": 3, "disagree": 0}, "on_each_pair's_order": {"agree": 3, "disagree": 0}, "mean_difference": -0.00267, "mean_absolute_difference_as_percent_of_the_mean_size": 5.2, "mean_absolute_difference_in_changes_between_members_as_percent_of_their_mean_size": 10.0}, "LAK against HSE06": {"on_each_member's_sign": {"agree": 3, "disagree": 0}, "on_each_pair's_order": {"agree": 3, "disagree": 0}, "mean_difference": -0.0107, "mean_absolute_difference_as_percent_of_the_mean_size": 16.8, "mean_absolute_difference_in_changes_between_members_as_percent_of_their_mean_size": 15.0}}}, {"quantity": "the lattice's mean linear strain over the dopants' density, in Å³", "methods_and_checks": ["r²SCAN in VASP 6.6.1 (our patched build): the stress of an ordered supercell, relaxed at the undoped lattice, over the host's stiffness. Against measured lattices, for 17 dopants in Si, Ge, diamond, GaAs, GaSb and two oxides, the median error in the strain over the dopants' density was 0.25 Å³, or 9%, with every sign right, which passed our check. In those oxides, Nb's in SrTiO₃ was 1% too large, and Sn's in In₂O₃ 37% too small. It has no layered host."], "members": [{"member": "0.781% of the Si sites (3.9×10²⁰ cm⁻³)", "r²SCAN": 4.92}, {"member": "1.56% of the Si sites (7.7×10²⁰ cm⁻³)", "r²SCAN": 4.93}, {"member": "3.12% of the Si sites (1.5×10²¹ cm⁻³)", "note": "In HSE06, r²SCAN, TASK and LAK other states lie between the host's edges, so the cell's own gap is narrower.", "r²SCAN": 4.91}]}]}